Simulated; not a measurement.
{"formula": "SiC", "crystal": "4H-SiC", "space_group": "P6_3mc", "property": "how much a point defect lowers the lattice thermal conductivity", "of": {"defect": "Er on C's site", "site": "2a (0, 0, 0.1874)", "charge": 2, "unpaired_electrons": 1, "guest's_distance_from_that_site_in_r²SCAN_Å": 0.99, "masses_amu": {"Er": 167.3, "C": 12.0}, "1e20_per_cm3_as_percent_of_the_atoms": 0.1}, "series": ["Defects on C's site in 4H-SiC, at a charge of +2, as scatterers of heat", "Er on C's site in 4H-SiC, at each charge, as a scatterer of heat", "Er on C's site in different crystals, at a charge of +2, as a scatterer of heat"], "method": {"programs": "VASP 6.6.1 for the forces, phono3py 4.13 for three-phonon scattering and the Boltzmann equation, FourPhonon 1.3 for four-phonon scattering, and our own scripts for the sum over the three lowest branches, isotope scattering (by Tamura's formula), relaxations, force constants and T-matrix", "steps": ["The defect's spin and starting structure were taken from a separate search of ours in VASP, among several structures. By that search's energies in r²SCAN, set against HSE06's band edges, this is its stable charge for Fermi levels from 1.26 to 2.09 eV above the valence-band top, in a gap of 3.14 eV.", "It was relaxed in r²SCAN in supercells of 72 and 256 sites, and from r²SCAN's structure in HSE06 and in PBEsol in 72, each at that method's own lattice constants, in a uniform background charge, with its spin held. Since one k-point can distort a defect in the small supercell, r²SCAN relaxed it there with 3 symmetric ones, and the force that one alone then leaves was taken out of the other two methods' relaxations. Its distances and stretching constants are given for the large supercell in r²SCAN, and for the small one in the other two. ", "In each of those, force constants were calculated for the guest and its first neighbours, and for any far-moved or spin-bearing atoms and their neighbours, by moves of ±0.02 Å, with symmetry used for equivalent atoms. In r²SCAN's small supercell that was done for the nearest 21 atoms, out to about the second neighbours, and every method takes the outer ones' part from there. HSE06 and PBEsol take the change from the small supercell to the large one from r²SCAN. Further out, to about 8 Å, the change in the force constants comes from the defect's strain and the pure crystal's third-order constants.", "Each phonon's rate of scattering is the T-matrix's, which holds to all orders for one defect in an endless crystal (after Mingo and others, 2010). It's averaged over the defect's orientations, multiplied by the concentration, and added to the phonon's other rates. A rate that is given for a frequency is a weighted mean over the phonons within about 12% of it, each scaled to it as the fourth power (or within about 20% and as the square, for the pure crystal's). So near a sharp resonance it can be far from the rate at that very frequency. Mass and bonds interfere, so their separate parts don't add up to the whole. A resonance here is a frequency at which one scattering channel's phase shift rises through an odd multiple of π/2, where that channel scatters as strongly as it can. It may be sharp or very broad, and is counted only if the shift goes on by at least 0.1π before it falls back. The shifts are found with the crystal's spectrum smoothed over about 0.2% of its highest frequency, so a resonance that needs a sharper feature of that spectrum, such as a flat band's edge, isn't counted. In 200 tests on coarser grids of frequencies and wavevectors, 96% gave the same result within 3%. In the others the lowest resonance moved by up to 60%, or was found on only one grid.", "The pure crystal was relaxed in each method, at 0 K and with no thermal expansion. HSE06's was relaxed in r²SCAN with the hybrid's change in the forces and stress added, as found in a supercell of 72 atoms.", "Its harmonic force constants come from moving each atom by ±0.02 Å, in r²SCAN in a supercell of 256 atoms. HSE06's and PBEsol's are those, plus the method's own difference from r²SCAN in 72 atoms. Each supercell has one k-point, away from Γ, and a cutoff of 420 eV. The dipoles' long-range part has VASP's Born charges in PBEsol, and the electronic permittivity in r²SCAN from our DFT code. It's multiplied by 1.02 in HSE06 and 0.92 in PBEsol, as fitted to their distant force constants.", "Its third- and fourth-order constants were fitted to the forces in small, randomly shaken supercells, in r²SCAN and in PBEsol. HSE06 has no fit of its own. It takes r²SCAN's, with the third order multiplied by 1.03, the ratio of the two methods' cubic forces in one shaken supercell.", "The conductivity is the lattice's alone, with three-phonon, four-phonon and natural isotope scattering, and is a mean over directions unless one is named. Relaxation times were summed over a mesh of 3,703 wavevectors, except in the three lowest branches, which our own script summed over 6,000 distinct ones that crowd towards Γ. There the three- and four-phonon rates are interpolated, with the three-phonon ones near Γ calculated on meshes two and four times as fine. For longer waves than were calculated, both are taken to fall as the square of the frequency. What the full solution of the Boltzmann equation adds to the relaxation times' result was taken from a mesh of 1,125 wavevectors, and the tunnelling between branches was added."], "known_error": "This method missed our pass mark against measurements at 300 K. For 11 impurities that give few free carriers, r²SCAN's added thermal resistivity is typically off by a factor of 1.6, either way, where the mark was 1.5. The worst three are off by 2.5 to 3, and the conductivity itself typically by 22%. Of 21 pairs of their samples that differ clearly, 15 are in the right order. A twelfth impurity gave no result. It's much worse for dopants that give free carriers. For five in Si, 3C-SiC and GaN, the measured added resistivity is typically four times r²SCAN's, and can be far more, probably because the carriers' own scattering is left out. So these values aren't those of a crystal with that many free carriers. The change in the force constants is cut off beyond the nearest atoms, in every method alike. Against r²SCAN's own forces for a frozen sound wave, on ten dopants, that put the bonds' part of the scattering off by about 10% in the middle of the acoustic band, and by a typical factor of 1.5 (2.7 at worst) at the lowest frequencies tested, either way. Against published calculations of 12 defects, r²SCAN's added resistivity is within 40% for nine. For three shallow dopants it's about two to four times smaller than theirs, which we haven't explained."}, "results": {"r²SCAN": {"mean_conductivity_at_300_K_without_free_carriers_W_per_m_K": {"pure": 412, "1e17 per cm³": 405, "1e18 per cm³": 363, "1e19 per cm³": 232, "1e20 per cm³": 81.8, "1e21 per cm³": 22.7}, "defects_per_cm3_that_lower_it_by": {"a tenth": 7.8e+17, "half": 1.4e+19}, "with_1e20_defects_per_cm3": {"fall_at_300_K_percent": 80, "added_thermal_resistivity_at_300_K_m_K_per_kW": 9.8, "conductivity_at_300_K_with_part_of_the_scattering_W_per_m_K": {"the change of mass alone": 127, "the change of the bonds alone": 155}, "other_conductivities_W_per_m_K": {"across c, at 300 K": {"pure": 438, "with_defects": 82.2}, "along c, at 300 K": {"pure": 360, "with_defects": 80.8}, "at 200 K": {"pure": 898, "with_defects": 115}, "at 400 K": {"pure": 260, "with_defects": 68.2}, "at 600 K": {"pure": 150, "with_defects": 53.8}, "with boundaries that limit free paths to 20 nm, at 300 K": {"pure": 32.1, "with_defects": 19.7}, "with boundaries that limit free paths to 100 nm, at 300 K": {"pure": 93.8, "with_defects": 34.2}, "with boundaries that limit free paths to 1000 nm, at 300 K": {"pure": 233, "with_defects": 46.7}}, "below_which_half_of_the_heat_is_carried_by_relaxation_times_at_300_K": {"frequency_THz": {"pure": 5.1}, "free_path_nm": {"pure": 700}}, "mean_scattering_rates_of_phonons_at_300_K_per_ns": {"2 THz": {"by_the_defects": 140, "by_their_mass_alone": 3.3, "by_their_bonds_alone": 0.58, "in_the_pure_crystal": 1.9}, "3 THz": {"by_the_defects": 110, "by_their_mass_alone": 36, "by_their_bonds_alone": 3.5, "in_the_pure_crystal": 6.6}, "4 THz": {"by_the_defects": 340, "by_their_mass_alone": 480, "by_their_bonds_alone": 17, "in_the_pure_crystal": 6.6}, "6 THz": {"by_the_defects": 110, "by_their_mass_alone": 170, "by_their_bonds_alone": 220, "in_the_pure_crystal": 22}, "8 THz": {"by_the_defects": 250, "by_their_mass_alone": 66, "by_their_bonds_alone": 220, "in_the_pure_crystal": 30}, "12 THz": {"by_the_defects": 250, "by_their_mass_alone": 79, "by_their_bonds_alone": 240, "in_the_pure_crystal": 100}}}, "lowest_resonance": {"frequency_THz": 2.2}, "the_guest's_neighbours": [{"to": "1 Si", "distance_Å": 2.35, "stretching_constant_eV_per_Å2": 15.5}, {"to": "1 Si", "distance_Å": 2.36, "stretching_constant_eV_per_Å2": 18.5}, {"to": "2 C", "distance_Å": 2.45, "stretching_constant_eV_per_Å2": 5.1}, {"to": "2 Si", "distance_Å": 2.66, "stretching_constant_eV_per_Å2": 8.0}], "C's_neighbours_in_the_pure_crystal": [{"to": "4 Si", "distance_Å": 1.89, "stretching_constant_eV_per_Å2": 10.1}], "principal_stiffnesses_against_moving_that_atom_alone_eV_per_Å2": {"Er": [9.5, 18.9, 40.3], "C in the pure crystal": [25.3, 25.3, 25.5]}}, "HSE06": {"mean_conductivity_at_300_K_without_free_carriers_W_per_m_K": {"pure": 454, "1e17 per cm³": 445, "1e18 per cm³": 395, "1e19 per cm³": 245, "1e20 per cm³": 84.3, "1e21 per cm³": 23.5}, "defects_per_cm3_that_lower_it_by": {"a tenth": 7e+17, "half": 1.3e+19}, "with_1e20_defects_per_cm3": {"fall_at_300_K_percent": 81, "added_thermal_resistivity_at_300_K_m_K_per_kW": 9.7, "conductivity_at_300_K_with_part_of_the_scattering_W_per_m_K": {"the change of mass alone": 132, "the change of the bonds alone": 162}, "other_conductivities_W_per_m_K": {"across c, at 300 K": {"pure": 482, "with_defects": 84.8}, "along c, at 300 K": {"pure": 396, "with_defects": 83.5}, "at 200 K": {"pure": 973, "with_defects": 117}, "at 400 K": {"pure": 287, "with_defects": 70.7}, "at 600 K": {"pure": 165, "with_defects": 56.2}, "with boundaries that limit free paths to 20 nm, at 300 K": {"pure": 33.0, "with_defects": 20.2}, "with boundaries that limit free paths to 100 nm, at 300 K": {"pure": 98.2, "with_defects": 35.0}, "with boundaries that limit free paths to 1000 nm, at 300 K": {"pure": 251, "with_defects": 47.7}}, "below_which_half_of_the_heat_is_carried_by_relaxation_times_at_300_K": {"frequency_THz": {"pure": 5.1}, "free_path_nm": {"pure": 820}}, "mean_scattering_rates_of_phonons_at_300_K_per_ns": {"2 THz": {"by_the_defects": 210, "by_their_mass_alone": 3.3, "by_their_bonds_alone": 0.58, "in_the_pure_crystal": 1.8}, "3 THz": {"by_the_defects": 90, "by_their_mass_alone": 36, "by_their_bonds_alone": 3.5, "in_the_pure_crystal": 6.0}, "4 THz": {"by_the_defects": 350, "by_their_mass_alone": 470, "by_their_bonds_alone": 18, "in_the_pure_crystal": 5.9}, "6 THz": {"by_the_defects": 110, "by_their_mass_alone": 170, "by_their_bonds_alone": 220, "in_the_pure_crystal": 20}, "8 THz": {"by_the_defects": 240, "by_their_mass_alone": 67, "by_their_bonds_alone": 220, "in_the_pure_crystal": 30}, "12 THz": {"by_the_defects": 250, "by_their_mass_alone": 79, "by_their_bonds_alone": 240, "in_the_pure_crystal": 91}}}, "lowest_resonance": {"frequency_THz": 2.1}, "the_guest's_neighbours": [{"to": "1 Si", "distance_Å": 2.34, "stretching_constant_eV_per_Å2": 15.9}, {"to": "1 Si", "distance_Å": 2.34, "stretching_constant_eV_per_Å2": 19.5}, {"to": "2 C", "distance_Å": 2.43, "stretching_constant_eV_per_Å2": 5.3}, {"to": "2 Si", "distance_Å": 2.65, "stretching_constant_eV_per_Å2": 8.3}], "C's_neighbours_in_the_pure_crystal": [{"to": "4 Si", "distance_Å": 1.88, "stretching_constant_eV_per_Å2": 10.6}], "principal_stiffnesses_against_moving_that_atom_alone_eV_per_Å2": {"Er": [9.4, 19.2, 41.1], "C in the pure crystal": [26.1, 26.1, 26.2]}}, "PBEsol": {"mean_conductivity_at_300_K_without_free_carriers_W_per_m_K": {"pure": 415, "1e17 per cm³": 407, "1e18 per cm³": 363, "1e19 per cm³": 225, "1e20 per cm³": 76.9, "1e21 per cm³": 21.5}, "defects_per_cm3_that_lower_it_by": {"a tenth": 7.5e+17, "half": 1.3e+19}, "with_1e20_defects_per_cm3": {"fall_at_300_K_percent": 81, "added_thermal_resistivity_at_300_K_m_K_per_kW": 11, "conductivity_at_300_K_with_part_of_the_scattering_W_per_m_K": {"the change of mass alone": 123, "the change of the bonds alone": 137}, "other_conductivities_W_per_m_K": {"across c, at 300 K": {"pure": 440, "with_defects": 77.4}, "along c, at 300 K": {"pure": 363, "with_defects": 75.7}, "at 200 K": {"pure": 888, "with_defects": 105}, "at 400 K": {"pure": 262, "with_defects": 64.6}, "at 600 K": {"pure": 151, "with_defects": 51.3}, "with boundaries that limit free paths to 20 nm, at 300 K": {"pure": 31.6, "with_defects": 19.3}, "with boundaries that limit free paths to 100 nm, at 300 K": {"pure": 92.0, "with_defects": 33.2}, "with boundaries that limit free paths to 1000 nm, at 300 K": {"pure": 230, "with_defects": 44.6}}, "below_which_half_of_the_heat_is_carried_by_relaxation_times_at_300_K": {"frequency_THz": {"pure": 4.9}, "free_path_nm": {"pure": 850}}, "mean_scattering_rates_of_phonons_at_300_K_per_ns": {"2 THz": {"by_the_defects": 420, "by_their_mass_alone": 4.0, "by_their_bonds_alone": 0.83, "in_the_pure_crystal": 2.2}, "3 THz": {"by_the_defects": 300, "by_their_mass_alone": 49, "by_their_bonds_alone": 6.2, "in_the_pure_crystal": 6.0}, "4 THz": {"by_the_defects": 290, "by_their_mass_alone": 610, "by_their_bonds_alone": 130, "in_the_pure_crystal": 5.8}, "6 THz": {"by_the_defects": 130, "by_their_mass_alone": 140, "by_their_bonds_alone": 120, "in_the_pure_crystal": 23}, "8 THz": {"by_the_defects": 240, "by_their_mass_alone": 61, "by_their_bonds_alone": 220, "in_the_pure_crystal": 35}, "12 THz": {"by_the_defects": 250, "by_their_mass_alone": 86, "by_their_bonds_alone": 240, "in_the_pure_crystal": 100}}}, "lowest_resonance": {"frequency_THz": 1.9}, "the_guest's_neighbours": [{"to": "1 Si", "distance_Å": 2.35, "stretching_constant_eV_per_Å2": 15.4}, {"to": "1 Si", "distance_Å": 2.36, "stretching_constant_eV_per_Å2": 17.7}, {"to": "2 C", "distance_Å": 2.44, "stretching_constant_eV_per_Å2": 5.0}, {"to": "2 Si", "distance_Å": 2.66, "stretching_constant_eV_per_Å2": 7.5}], "C's_neighbours_in_the_pure_crystal": [{"to": "4 Si", "distance_Å": 1.89, "stretching_constant_eV_per_Å2": 10.2}], "principal_stiffnesses_against_moving_that_atom_alone_eV_per_Å2": {"Er": [8.6, 17.8, 37.5], "C in the pure crystal": [24.3, 24.3, 24.3]}}}, "agreement": "At 300 K, 1e20 of these defects per cm³ lower the mean conductivity by 80% in r²SCAN, 81% in HSE06 and 81% in PBEsol. So the methods agree closely on the added resistivity, whose largest value is 1.10 times the smallest. Beside that of the C that it replaces, the guest's mean stiffness is 10% lower in r²SCAN, 11% lower in HSE06 and 12% lower in PBEsol. In every method the changes of mass and of the bonds scatter about equally. The lowest resonance is at 2.2 THz in r²SCAN, 2.1 THz in HSE06 and 1.9 THz in PBEsol.", "structure": {"host": {"cell_in_Å": {"r²SCAN": {"a": 3.076, "c": 10.071}, "HSE06": {"a": 3.069, "c": 10.048}, "PBEsol": {"a": 3.079, "c": 10.08}}, "sites_in_r²SCAN": [["Si", "2a", 0.0, 0.0, 0.0], ["Si", "2b", 0.3333, 0.6667, 0.25], ["C", "2a", 0.0, 0.0, 0.1874], ["C", "2b", 0.3333, 0.6667, 0.4381]], "starting_structure": "a calculated one from the Alexandria database"}, "the_guest's_place_in_r²SCAN_as_fractions_of_the_cell": [0.781, 0.89, 0.108], "nearby_atoms_in_r²SCAN_in_Å_from_the_guest_with_x_along_a_and_y_in_the_plane_of_a_and_b": [["Er", 0.0, 0.0, 0.0], ["Si", 0.55, 0.32, -2.27], ["Si", -1.31, -0.76, 1.8], ["C", -1.08, 1.2, -1.84], ["C", 0.5, -1.53, -1.85], ["Si", 0.58, 2.11, 1.52], ["Si", 2.12, -0.55, 1.52], ["C", -2.56, 0.28, 0.79], ["C", -1.04, -2.36, 0.79], ["Si", -2.61, 0.27, -1.13], ["Si", -1.07, -2.4, -1.13], ["C", 2.08, 1.2, -1.78], ["C", -1.02, 2.93, 0.79], ["C", 2.03, -2.34, 0.79], ["Si", -1.03, 2.97, -1.1], ["Si", 2.06, -2.37, -1.1]]}, "notes": {"on all the methods": ["These values are for this defect alone, spread at random, with no clusters or precipitates. The higher concentrations may be far more than the crystal can dissolve.", "A charged defect comes with free carriers or with other defects that balance its charge, and their own scattering is left out, as is any heat that carriers conduct. For a shallow dopant, the free carriers can scatter more than the dopant does.", "The charge's pull on the ions is included only within the supercell. In 16 tests in r²SCAN, carrying it on to 11 Å by Coulomb's law typically raised the added resistivity by about 10% (from −4 to +21%), so it's probably a little low here, unless other charges screen that pull. The rates at the lowest frequencies typically rose by half, and at most nearly threefold, while some others fell. In 56 more tests it moved the lowest resonance by over 10% in about a tenth, and at most by a factor of two.", "Scattering by the defect's spin, or by its hopping between equivalent distortions, is left out.", "The 4f electrons of Er are held in the core, as many as Er³⁺ has.", "In r²SCAN the guest has moved 1.0 Å off the site of the C that it replaces, so it isn't a plain substitution.", "Spin–orbit coupling is left out.", "In r²SCAN, the added resistivity at 1e20 per cm³ changes by 5.8% without the finest mesh of wavevectors, by relaxation times, and by 1.7% if the second neighbours' own force constants come from the strain alone.", "In the small supercell, one k-point leaves a force of up to 0.12 eV/Å in r²SCAN on the structure that was relaxed with several. So the defect feels its periodic images strongly there, and the other methods' differences from r²SCAN are less sure.", "The pure crystal's own force constants and scattering rates were calculated once beforehand, in 392 core-hours, which the runs below leave out.", "VASP prints its BRMIX warning once in a charged cell's first, rough run, since that starts from neutral atoms' density. That one is harmless."]}, "run_times": ["r²SCAN relaxation in VASP, 3 runs (72 to 256 atoms): 1,299 to 13,855 s each on 32 vCPUs (AMD EPYC).", "r²SCAN relaxation in VASP (72 atoms): 105 s on 16 vCPUs (Intel Xeon).", "r²SCAN force constants in VASP, 3 runs (72 atoms): 1,130 to 1,675 s each on 16 vCPUs (AMD EPYC, Intel Xeon).", "the change in the force constants, and the supercell's stability, 8 runs: 2 to 3 s each on 4 vCPUs (AMD EPYC, Intel Xeon).", "r²SCAN force constants in VASP, 9 runs (256 atoms): 3,238 to 7,661 s each on 32 vCPUs (AMD EPYC, Intel Xeon).", "the T-matrix, and the Boltzmann equation in phono3py, 3 runs: 243 to 416 s each on 16 vCPUs (AMD EPYC, Intel Xeon).", "the scattering's phase shifts, for any resonances, 3 runs: 68 to 82 s each on 16 vCPUs (AMD EPYC, Intel Xeon).", "HSE06 relaxation in VASP (72 atoms): 3,085 s on 16 vCPUs (AMD EPYC).", "HSE06 single point, with the orbitals' phases, in VASP (72 atoms): 1,930 s on 16 vCPUs (Intel Xeon).", "HSE06 force constants in VASP, 5 runs (72 atoms): 5,178 to 14,130 s each on 16 vCPUs (AMD EPYC, Intel Xeon).", "PBEsol relaxation in VASP (72 atoms): 243 s on 16 vCPUs (Intel Xeon).", "PBEsol force constants in VASP (72 atoms): 1,318 s on 16 vCPUs (Intel Xeon)."]}